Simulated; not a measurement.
{"formula": "Nb3Ni6Al2", "space_group": "Im-3m", "property": "electric field gradients and quadrupole couplings", "method": {"name": "r²SCAN", "program": "our DFT code", "known_error": "In our tests on 74 crystals, 83 quadrupole couplings of various elements lay typically 10% from the measured ones, and within 25% four times in five, though small ones can be far off."}, "notes": ["The gradients are for atoms at rest. Vzz is the tensor's principal value of largest size. A coupling is the size of eQVzz/h, for the isotope's tabulated quadrupole moment Q (Stone, IAEA, INDC(NDS)-0833, 2021).", "The gradient at Ni is less sure than the known error says. In our repeats of gradients over 0.3 × 10²¹ V/m² that passed our other checks, our DFT code's and VASP's sizes differed by over a quarter at 17 of 48 sites of Ni and 12 of 44 of Ir, against 4% of all others."], "caution": "Some of these results are doubtful; see the notes after them.", "structure": {"cell": {"a": 8.296}, "sites": [["Nb", "12e", 0.2616, 0, 0], ["Ni", "24h", 0, 0.3458, 0.3458], ["Al", "8c", 0.25, 0.25, 0.25]], "relaxed_in": "r²SCAN", "starting_structure": "a calculated one from the Alexandria database"}, "values": {"sites": {"Nb": {"Vzz_1e21_V_per_m2": -2.3, "asymmetry": 0.0, "isotope": "93Nb", "quadrupole_coupling_size_MHz": 17.8, "highest_NQR_line_MHz": 2.96}, "Ni": {"Vzz_1e21_V_per_m2": 1.91, "asymmetry": 0.36, "isotope": "61Ni", "quadrupole_coupling_size_MHz": 7.46, "highest_NQR_line_MHz": 3.81}, "Al": {"Vzz_1e21_V_per_m2": 1.63, "asymmetry": 0.0, "Vzz_axis": "along ⟨111⟩", "isotope": "27Al", "quadrupole_coupling_size_MHz": 5.79, "highest_NQR_line_MHz": 1.74}}}, "ground_state": {"method": "r²SCAN", "program": "our DFT code", "energy_above_hull_meV_per_atom": 44, "magnetic_order": "none"}, "notes_on_the_results": {"notes": ["Among the atoms of Al, Vzz lies along 4 different directions.", "By Löwdin's projections, Al's p orbital along the axis of Vzz holds 0.88 electrons, and the two across it 0.89 each on average. These counts move charge from anions to cations, so they compare only between sites with like neighbours, and to about 0.03 electron. In our tests an imbalance of under 0.2 electron followed the gradient poorly.", "At Nb and Ni, a coarser mesh of k-points may change the gradient by up to a quarter, or by 0.04 × 10²¹ V/m² where it is small."]}, "run_times": {"this_property": ["Our DFT code, r²SCAN single point with electric field gradients (22 atoms, 9×9×9 k-mesh): 19 s on 16 vCPUs (Intel Xeon).", "Our DFT code, r²SCAN single point with electric field gradients (22 atoms, 7×7×7 k-mesh): 20 s on 4 vCPUs (Intel Xeon).", "Our DFT code, r²SCAN single point (22 atoms, 7×7×7 k-mesh): 30 s on 4 vCPUs (Intel Xeon).", "Together these used 8.4 vCPU-minutes."]}}